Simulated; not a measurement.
{"formula": "MnAlGeO5", "space_group": "Pnnm", "property": "effective masses", "method": {"name": "r²SCAN+U without spin–orbit coupling or phonons, as the bare bands' conductivity masses, averaged over each edge's carriers at 300 K", "program": "The DFT code and BoltzTraP2 26.3.1"}, "notes": ["A carrier's mass is the harmonic mean over directions.", "The distance to the next band is the least at one k-point, among the states within 0.1 eV of the edge.", "The moments are held in their order, which a real crystal may have lost at 300 K. Another order, even of nearly the same energy, can halve or double a heavy mass.", "These masses can depend strongly on the U, and with the same U two codes differed by a quarter in one of our tests. Real carriers in such a crystal may hop as small polarons, which are left out.", "Coordinates of k are in the reciprocal axes of the conventional cell.", "The remaining notes are on the crystal's structure and ground state.", "In our tests on oxides, the gap in r²SCAN with a U missed measured ones by 0.5 eV on average, and was about as often too wide as too narrow.", "r²SCAN+U can choose the wrong magnetic order, or give one to a crystal that really has none."], "caution": "Some of these results are doubtful; see the notes after them.", "structure": {"cell": {"a": 8.201, "b": 8.265, "c": 5.746}, "sites": [["Mn", "4e", 0, 0, 0.2439], ["Al", "4g", 0.1207, 0.364, 0], ["Ge", "4g", 0.2501, 0.7478, 0], ["O", "4g", 0.0654, 0.1408, 0], ["O", "4g", 0.0998, 0.5968, 0], ["O", "4g", 0.4345, 0.6371, 0], ["O", "8h", 0.2484, 0.8656, 0.2498]], "relaxed_in": "r²SCAN+U (U = 1.7 eV on Mn)", "starting_structure": "a guess, made by putting other elements into another crystal's structure, and relaxing or resizing it with learned potentials"}, "values": {"electron_mass_mₑ": 3.4, "electron_masses_by_direction_mₑ": {"along c": 1.3, "along b": 16, "along a": 17}, "electron_density_of_states_mass_mₑ": 7.8, "effective_density_of_conduction_states_at_300_K_per_cm3": 5.5e+20, "conduction_bottom_at": "zone-boundary point k = (0.5, 0.5, 0.5)", "distance_to_the_next_conduction_band_of_its_spin_eV": 0.0, "hole_mass_mₑ": 2.9, "hole_masses_by_direction_mₑ": {"along a": 2.1, "along b": 2.3, "along c": 7.6}, "hole_density_of_states_mass_mₑ": 3.4, "effective_density_of_valence_states_at_300_K_per_cm3": 1.6e+20, "valence_top_at": "Γ", "distance_to_the_next_valence_band_of_its_spin_eV": 0.22}, "ground_state": {"method": "r²SCAN+U", "program": "dft", "energy_above_hull_meV_per_atom": 0, "magnetic_order": "antiferromagnetic"}, "notes_on_the_results": {"notes": ["The gap of these bands, 2.17 eV, is well under HSE06's, 3.74, but HSE06 can overstate the gaps of such compounds, so either may be the nearer."], "on_the_method": {"known_error": "We have no test on magnets or on bands as narrow as its electrons', whose masses depend strongly on the functional and the U, and whose real carriers often hop as small polarons."}}, "run_times": {"this_property": ["r²SCAN+U single point with band energies, 7 runs (32 atoms, 120 k-points, spin-polarised): from 37 s (bands at 1 k-point) to 4.5 min (bands at 320 k-points) on 16 vCPUs (AMD EPYC), summing to 16 min.", "BoltzTraP2, band interpolation and Boltzmann transport (32 atoms, 8 bands, 513 irreducible k-points): 9 s on 4 vCPUs (AMD EPYC).", "Together these used 4.3 vCPU-hours."]}}